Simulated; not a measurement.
{"reaction": "Ca(OH)2 → Ca(OH) + OH", "what": "Loss of OH from dihydroxocalcium as a radical, in the gas", "ligands": {"OH": "hydroxo"}, "about": "Each species is calculated as one uncharged molecule in vacuum, in its lowest form found, whatever its form in a real solid, liquid or vapour. Molecules are chosen to fill series, and some have never been made.", "series": ["Loss of OH from M(OH)2 as a radical, in the gas", "Loss of X from CaX2 as a radical, in the gas"], "method": {"program": "The DFT code, in Gaussian basis sets, with all electrons and scalar relativity (X2C).", "structures": "Shapes, conformers and spins were searched with the learned potential OrbMol-v2. The lowest few of each spin were then relaxed in PBE0-D3(BJ), which also gave the harmonic vibrations. That used x2c-TZVPPall on C and H, and the energies' basis on other atoms.", "energies": "Single points on those structures, each with a search for lower electronic states, in x2c-TZVPPall (quadruple zeta from K on) with added diffuse functions, and with no counterpoise correction. Open shells are unrestricted, and so is a singlet where that lowers it. Each species has the spin that is lowest in ωB97M-V, which is the main method. ωB97M(2) is a double hybrid.", "CCSD(T)": "On restricted Hartree–Fock orbitals, in x2c-TZVPPall, plus MP2's change on going to x2c-QZVPPall with added diffuse functions. Hf to Hg instead have cc-pwCVTZ-PP and cc-pwCVQZ-PP, with core potentials. The valence is correlated, with any shells just under it, and the rest is frozen. It isn't extrapolated to a complete basis.", "thermal_terms": "An ideal gas at 1 bar, of rigid rotors with PBE0-D3(BJ)'s unscaled harmonic vibrations. The entropy of modes under about 100 cm⁻¹ is damped by Grimme's formula. Only one conformer counts, so entropies and free energies of floppy molecules are rough. All the methods share these terms, and the spin–orbit shift.", "charges_and_bond_orders": "Intrinsic charges and spin populations come from the DFT code's own form of intrinsic atomic orbitals, and bond orders are Wiberg–Mayer indices in similar orbitals.", "spin_orbit_coupling": "Only degenerate radicals' first-order lowering is counted, from their PBE0 orbitals, or for a free atom from the DFT code's built-in PBE atom."}, "check_against_measurements": "This reaction counts as unchecked, as the check had too few cases like it. On 36 measured main-group bond enthalpies (nearly all to H, halogens or alkyls, and none of them to Ga or In), ωB97M-V is off by a mean of 10 kJ/mol (3.1%), and passes the marks that were set beforehand.", "check_of_the_search": "Of 139 random reactions that were searched again, with 2.5 times the effort and other random starts, 0 of 263 species and 2 of 32 saddles came out over 4 kJ/mol lower. The largest fall in a barrier was 41 kJ/mol (13%). The reaction enthalpies moved by a mean of 0.1 kJ/mol (0.04%). That leaves out 1 whose repeat hadn't ended.", "products_less_reactants": {"enthalpy_at_298_K_kJ_per_mol": {"ωB97M-V": 460.7, "PBE0-D3(BJ)": 435.3, "r²SCAN-D4": 445.4, "ωB97M(2)": 446.7, "CCSD(T)": 456.0}, "agreement": "The 5 values agree on its sign. They span 25 kJ/mol, or 6% of ωB97M-V's.", "its_parts_kJ_per_mol": {"ωB97M-V electronic energy": 469.5, "spin–orbit shift": -0.8, "PBE0-D3(BJ) zero-point energy": -10.8, "heating to 298 K": 2.9}, "PBE0-D3(BJ)_entropy_at_298_K_J_per_mol_K": 138, "ωB97M-V_Gibbs_energy_at_1_bar_kJ_per_mol": {"298 K": 420, "500 K": 390, "700 K": 360}, "D3(BJ)_dispersion's_part_of_PBE0's_value_kJ_per_mol": 0.8}, "the_broken_bond_in_PBE0-D3(BJ)": {"ligand": "OH", "distances_Å": {"Ca–O": 2.023}, "bond_order": 0.37, "relaxed_force_constant_N_per_m": 243, "ligand's_intrinsic_charge_e": -0.96, "ligand's_Bader_charge_e": -0.83, "electronic_energy_to_part_the_unrelaxed_fragments_kJ_per_mol": 447, "their_relaxation_afterwards_kJ_per_mol": {"the rest": -3, "the ligand": -1}}, "ceilings_on_the_rate": {"method": "A rough ceiling, as no path was searched: the equilibrium constant, times the rate at which the two products would rejoin if every collision of hard spheres 5 Å across did so, and at most kT/h. A barrier to rejoining, a change of spin or the need to line up makes the real rate lower, perhaps by powers of ten. It's the forward rate alone, in the high-pressure limit, so a small molecule at a reactor's pressure can be far slower, and a surface far faster. The rates aren't checked against measurements, and an error of 10 kJ/mol changes one 8-fold at 300 °C. The methods share their entropies, whose error can be tenfold too, and isn't in the spread.", "200 °C": {"log10_of_the_rate_per_s": {"ωB97M-V": -33.5, "PBE0-D3(BJ)": -30.7, "r²SCAN-D4": -31.8, "ωB97M(2)": -31.9, "CCSD(T)": -32.9}, "spread_across_methods_in_powers_of_ten": 2.8, "in_ωB97M-V": {"set_by": "the products' parting", "ΔH_kJ_per_mol": 460, "log10_of_the_prefactor_of_exp(−ΔH/RT)_per_s": 17.3}}, "300 °C": {"log10_of_the_rate_per_s": {"ωB97M-V": -24.6, "PBE0-D3(BJ)": -22.3, "r²SCAN-D4": -23.2, "ωB97M(2)": -23.3, "CCSD(T)": -24.1}, "spread_across_methods_in_powers_of_ten": 2.3, "in_ωB97M-V": {"set_by": "the products' parting", "ΔH_kJ_per_mol": 459, "log10_of_the_prefactor_of_exp(−ΔH/RT)_per_s": 17.3}}, "400 °C": {"log10_of_the_rate_per_s": {"ωB97M-V": -18.3, "PBE0-D3(BJ)": -16.4, "r²SCAN-D4": -17.1, "ωB97M(2)": -17.2, "CCSD(T)": -18.0}, "spread_across_methods_in_powers_of_ten": 2.0, "in_ωB97M-V": {"set_by": "the products' parting", "ΔH_kJ_per_mol": 458, "log10_of_the_prefactor_of_exp(−ΔH/RT)_per_s": 17.2}}}, "species": [{"species": "Ca(OH)2", "name": "dihydroxocalcium", "formula": "H2CaO2", "spin": "singlet", "starts_relaxed": {"by the learned potential": 32, "by DFT, until clearly higher": 3}, "in_PBE0-D3(BJ)": {"bonds_to_the_centre": [{"ligand": "OH", "count": 2, "distances_Å": {"Ca–O": 2.023}, "bond_order": 0.37, "relaxed_force_constant_N_per_m": 243, "ligand's_intrinsic_charge_e": -0.96}], "angles_degrees": {"O–Ca–O": [179]}, "centre's_charge_e": {"intrinsic": 1.91, "Bader": 1.65}, "dipole_moment_D": 0.05, "highest_filled_level_eV": -7.2, "orbital_gap_eV": 6.04, "zero_point_energy_kJ_per_mol": 65.2, "entropy_at_298_K_J_per_mol_K": 284, "strongest_harmonic_infrared_bands_[cm⁻¹,km/mol]": [[414, 541], [426, 2], [626, 417], [4008, 89]], "atoms_Å": "Ca 0.000 0.000 0.000; O 0.492 0.145 -1.957; H 0.722 0.212 -2.877; O -0.510 -0.155 1.951; H -0.752 -0.227 2.868"}}, {"species": "Ca(OH)", "name": "hydroxocalcium", "formula": "HCaO", "spin": "doublet", "⟨S²⟩_in_ωB97M-V": 0.75, "starts_relaxed": {"by the learned potential": 8, "by DFT, until clearly higher": 3}, "in_PBE0-D3(BJ)": {"bonds_to_the_centre": [{"ligand": "OH", "count": 1, "distances_Å": {"Ca–O": 1.957}, "bond_order": 0.41, "relaxed_force_constant_N_per_m": 286, "ligand's_intrinsic_charge_e": -0.98}], "centre's_charge_e": {"intrinsic": 0.98, "Bader": 0.81}, "centre's_intrinsic_spin_population": 0.97, "dipole_moment_D": 0.68, "highest_filled_level_eV": -3.91, "orbital_gap_eV": 2.3, "zero_point_energy_kJ_per_mol": 31.8, "entropy_at_298_K_J_per_mol_K": 239, "strongest_harmonic_infrared_bands_[cm⁻¹,km/mol]": [[336, 159], [638, 113], [4006, 76]], "atoms_Å": "Ca 0.000 0.000 0.000; O -0.229 -1.052 1.635; H -0.341 -1.563 2.429"}}, {"species": "OH", "name": "hydroxyl radical", "formula": "HO", "smiles": "[OH]", "spin": "doublet", "⟨S²⟩_in_ωB97M-V": 0.753}], "run_times": ["search over shapes, conformers and spins, with the learned potential OrbMol-v2, 3 runs (2 to 5 atoms): 10 to 17 s each on 4 vCPUs (Intel Xeon).", "PBE0-D3(BJ) relaxations and vibrations, in the DFT code, 3 runs (2 to 5 atoms): 5 to 48 s each on 4 vCPUs (AMD EPYC).", "single points in four functionals, with PBE0's charges and bond orders, in the DFT code, 3 runs (2 to 5 atoms): 8 to 35 s each on 4 vCPUs (AMD EPYC).", "CCSD(T) in a triple-zeta basis, and MP2 in a quadruple-zeta one, in the DFT code (5 atoms): 8 s on 8 vCPUs (AMD EPYC).", "CCSD(T) in a triple-zeta basis, and MP2 in a quadruple-zeta one, in the DFT code, 2 runs (2 to 3 atoms): 3 to 12 s each on 4 vCPUs (AMD EPYC).", "PBE0-D3(BJ) single points of the two unrelaxed fragments, in the DFT code (3 atoms): 4 s on 4 vCPUs (AMD EPYC)."]}